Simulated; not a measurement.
{"material": "amorphous La₀.₆Ca₀.₄O₁.₃ on Ge", "family": "amorphous insulators on silicon, germanium and other cubic channels", "design": {"channel": "Ge", "host": "La", "guest": "Ca", "share": 0.4, "nitrogen": 0}, "what": "one periodic stack of amorphous La₀.₆Ca₀.₄O₁.₃ and Ge(001), with two interfaces", "formula": "Ca20La30Ge88O81", "method": "A stack is periodic, with two abrupt interfaces on Ge(001), and has no native oxide, interlayer, hydrogen or fixed charge. The insulator has just enough extra anions to take the electrons of the faces' cut bonds. The insulator was melted and quenched between the faces by the learned potential PET-MAD, with every mass set to 25 u, under restraints that keep the channel whole, its back bonds free of anions, the anions apart and the film unpolarised. Then r²SCAN relaxed it for up to about eight steps at one k-point, with the channel's inner planes held, and lined up the two sides by the potentials at their atoms. The insulator's edges are medians over 6 cells of the glass alone, which PET-MAD quenched and r²SCAN relaxed. They are from PBE0 with 1/ε∞ of exact exchange, in one snapshot of PET-MAD's zero-point and 300 K vibrations. The channel's edges are HSE06's at r²SCAN's lattice, with the valence edge raised as spin–orbit coupling raises r²SCAN's. The code is our DFT code, but for the channel's lattice and spin–orbit shift and the glass's ε∞, which are VASP's.", "check_against_measurements": {"summary": "This method failed its check, against internal photoemission from one group on 12 channels and photoemission from seven groups on silicon. Between channels, a change in the insulator's conduction edge over the channel's valence edge was 0.68 eV off (root mean square), where 0.5 was allowed and predicting no change gives 0.70. A change of insulator was 0.69 eV off for electrons, against 0.64, and 0.87 for holes, against 0.92. Without silica, both were about twice as far off as predicting no change. Against internal photoemission, the conduction edges of insulators other than silica lay 0.5 eV too low on silicon, on average, and 0.5 eV too high on germanium. Barriers for holes were 0.7 eV too high on average, and Al₂O₃'s and HfO₂'s on silicon 0.9 to 2.3 eV too high. Nine of the alloy channels weren't compared, SiGe among them. The channel's gap, which the barrier for electrons subtracts, is unchecked, as are the density, the permittivity and the bonds.", "properties": {}}, "caveats": ["The potential feels no long-range field, and it sets where the ions near the interface end up, and so the interface's dipole. Melting eight pairs again in r²SCAN moved their mean barriers by up to 0.7 eV, and the standard errors leave that out.", "A stack has a gap if r²SCAN gives it over 0.3 eV at its one k-point. The others are averaged in, and the mean is unsound if they are the majority.", "By our own rule, a cell is partly crystallised if its cations' strongest Bragg peak is over half a perfect crystal's. Glassy ones have 0.15 to 0.4 of it, and some lie between.", "The hybrid's gaps of these glasses can miss those of real films by about 2 eV either way. Silica's is 9.9 eV against a measured 8.9 (Afanas'ev and Stesmans, 2000)."], "against_photoemission": "This very pair wasn't compared. In the check's Hf₂La₂O₇ on Ge, the insulator's conduction edge over the channel's valence edge is 0.71 eV above one group's measured value, and the barrier for holes is 0.65 eV below what follows from that group's gap of the insulator. This design may miss by another amount.", "this_stack": {"electron_barrier_ev": 2.552, "hole_barrier_ev": 1.813, "r2scan_gap_at_one_k_point_ev": 0.965}, "mean_of_all_stacks": {"electron_barrier_ev": 2.456, "hole_barrier_ev": 1.91, "percent_with_a_gap": 80.0}, "partly_crystallised": false, "strongest_bragg_peak_of_the_cations": 0.195, "mean_atom_of_the_channel_faces": {"bonds_to_insulator_anions": 2.0, "bonds_to_insulator_cations": 0.0, "bonds_along_the_face": 0.0, "share_with_under_four_bonds": 0.0}, "largest_force_left_ev_angstrom": 0.118, "quench_ps": 13.8, "structure_from_learned_potential": {"lattice_angstrom": [[11.361, 0.0, 0.0], [0.0, 11.361, 0.0], [0.0, 0.0, 34.485]], "sites_fractional": [["Ge", 0.0248, 0.0294, 0.4134], ["Ge", 0.2415, 0.2453, 0.4147], ["Ge", 0.9969, 0.477, 0.4051], ["Ge", 0.2795, 0.7818, 0.4092], ["Ge", 0.4959, 0.0052, 0.4058], ["Ge", 0.779, 0.2745, 0.4201], ["Ge", 0.5132, 0.5324, 0.4164], ["Ge", 0.744, 0.7368, 0.4088], ["Ge", 0.1344, 0.3669, 0.3676], ["Ge", 0.3734, 0.1378, 0.3694], ["Ge", 0.1264, 0.8834, 0.3717], ["Ge", 0.3811, 0.6314, 0.3701], ["Ge", 0.6265, 0.3775, 0.378], ["Ge", 0.8787, 0.1365, 0.3739], ["Ge", 0.6351, 0.8811, 0.3696], ["Ge", 0.8802, 0.6223, 0.3687], ["Ge", 0.0013, 0.2493, 0.3287], ["Ge", 0.252, 0.0046, 0.3294], ["Ge", 0.0039, 0.7538, 0.3303], ["Ge", 0.2546, 0.5038, 0.33], ["Ge", 0.5059, 0.2582, 0.3313], ["Ge", 0.7588, 0.0079, 0.3306], ["Ge", 0.5056, 0.756, 0.329], ["Ge", 0.7472, 0.4976, 0.3309], ["Ge", 0.125, 0.125, 0.2883], ["Ge", 0.375, 0.375, 0.2883], ["Ge", 0.125, 0.625, 0.2883], ["Ge", 0.375, 0.875, 0.2883], ["Ge", 0.625, 0.125, 0.2883], ["Ge", 0.875, 0.375, 0.2883], ["Ge", 0.625, 0.625, 0.2883], ["Ge", 0.875, 0.875, 0.2883], ["Ge", 0.0, 0.0, 0.2471], ["Ge", 0.25, 0.25, 0.2471], ["Ge", 0.0, 0.5, 0.2471], ["Ge", 0.25, 0.75, 0.2471], ["Ge", 0.5, 0.0, 0.2471], ["Ge", 0.75, 0.25, 0.2471], ["Ge", 0.5, 0.5, 0.2471], ["Ge", 0.75, 0.75, 0.2471], ["Ge", 0.125, 0.375, 0.2059], ["Ge", 0.375, 0.125, 0.2059], ["Ge", 0.125, 0.875, 0.2059], ["Ge", 0.375, 0.625, 0.2059], ["Ge", 0.625, 0.375, 0.2059], ["Ge", 0.875, 0.125, 0.2059], ["Ge", 0.625, 0.875, 0.2059], ["Ge", 0.875, 0.625, 0.2059], ["Ge", 0.0, 0.25, 0.1647], ["Ge", 0.25, 0.0, 0.1647], ["Ge", 0.0, 0.75, 0.1647], ["Ge", 0.25, 0.5, 0.1647], ["Ge", 0.5, 0.25, 0.1647], ["Ge", 0.75, 0.0, 0.1647], ["Ge", 0.5, 0.75, 0.1647], ["Ge", 0.75, 0.5, 0.1647], ["Ge", 0.125, 0.125, 0.1235], ["Ge", 0.375, 0.375, 0.1235], ["Ge", 0.125, 0.625, 0.1235], ["Ge", 0.375, 0.875, 0.1235], ["Ge", 0.625, 0.125, 0.1235], ["Ge", 0.875, 0.375, 0.1235], ["Ge", 0.625, 0.625, 0.1235], ["Ge", 0.875, 0.875, 0.1235], ["Ge", 0.9992, 0.9995, 0.0792], ["Ge", 0.2482, 0.2534, 0.0823], ["Ge", 0.0019, 0.5, 0.0829], ["Ge", 0.249, 0.7532, 0.081], ["Ge", 0.5015, 0.0001, 0.0844], ["Ge", 0.7519, 0.2474, 0.0805], ["Ge", 0.5046, 0.497, 0.0804], ["Ge", 0.7578, 0.7434, 0.0815], ["Ge", 0.1288, 0.3834, 0.041], ["Ge", 0.3771, 0.128, 0.0447], ["Ge", 0.123, 0.8745, 0.0364], ["Ge", 0.3815, 0.6292, 0.0414], ["Ge", 0.6309, 0.3725, 0.0375], ["Ge", 0.8789, 0.1282, 0.0365], ["Ge", 0.6363, 0.8811, 0.0454], ["Ge", 0.887, 0.6205, 0.0387], ["Ge", 0.9974, 0.273, 0.9985], ["Ge", 0.2726, 0.9954, 0.0015], ["Ge", 0.0265, 0.723, 0.9938], ["Ge", 0.2451, 0.5195, 0.0], ["Ge", 0.5096, 0.2285, 0.9998], ["Ge", 0.7304, 0.0135, 0.9984], ["Ge", 0.497, 0.7785, 0.0046], ["Ge", 0.7796, 0.4784, 0.9973], ["La", 0.1514, 0.9976, 0.8994], ["La", 0.4695, 0.9141, 0.665], ["O", 0.0681, 0.941, 0.5475], ["O", 0.0762, 0.8891, 0.8463], ["O", 0.2939, 0.6506, 0.5447], ["O", 0.236, 0.622, 0.8794], ["Ca", 0.9932, 0.3909, 0.5847], ["O", 0.5501, 0.8825, 0.5234], ["O", 0.1655, 0.7236, 0.6406], ["O", 0.9183, 0.252, 0.834], ["Ca", 0.3366, 0.1345, 0.7352], ["O", 0.843, 0.7118, 0.7689], ["O", 0.8276, 0.2634, 0.5946], ["O", 0.4488, 0.5396, 0.4628], ["O", 0.8501, 0.1959, 0.6989], ["O", 0.5148, 0.0194, 0.8696], ["O", 0.9108, 0.7937, 0.6758], ["La", 0.0439, 0.5714, 0.8683], ["O", 0.7858, 0.7145, 0.5282], ["Ca", 0.0032, 0.6003, 0.66], ["O", 0.4564, 0.2503, 0.9525], ["O", 0.1024, 0.577, 0.7234], ["O", 0.7479, 0.2144, 0.4656], ["La", 0.1236, 0.2916, 0.8259], ["La", 0.7526, 0.7496, 0.933], ["O", 0.3446, 0.3237, 0.7937], ["O", 0.7751, 0.8029, 0.8705], ["Ca", 0.75, 0.3708, 0.8331], ["O", 0.2889, 0.7635, 0.7226], ["La", 0.4869, 0.9939, 0.9316], ["O", 0.5952, 0.0365, 0.6198], ["Ca", 0.223, 0.4168, 0.7464], ["O", 0.4085, 0.4951, 0.7239], ["O", 0.7343, 0.9457, 0.9529], ["La", 0.1247, 0.7299, 0.5752], ["La", 0.7172, 0.714, 0.6744], ["O", 0.0654, 0.2744, 0.757], ["O", 0.5852, 0.5733, 0.5491], ["O", 0.5638, 0.8244, 0.7951], ["O", 0.7086, 0.3262, 0.895], ["Ca", 0.4413, 0.2129, 0.4908], ["O", 0.15, 0.6319, 0.9777], ["La", 0.3489, 0.6822, 0.9267], ["O", 0.2755, 0.0585, 0.9548], ["O", 0.8081, 0.0047, 0.5436], ["O", 0.3406, 0.8721, 0.9003], ["La", 0.6005, 0.6877, 0.5005], ["O", 0.9799, 0.5953, 0.5939], ["Ca", 0.4257, 0.3666, 0.6682], ["Ca", 0.3864, 0.9107, 0.4854], ["Ca", 0.4462, 0.0181, 0.5683], ["O", 0.8652, 0.4483, 0.5322], ["O", 0.7169, 0.547, 0.9568], ["Ca", 0.2542, 0.2974, 0.9252], ["O", 0.9865, 0.9941, 0.4612], ["O", 0.6764, 0.722, 0.612], ["La", 0.9101, 0.2633, 0.9055], ["O", 0.0729, 0.5365, 0.445], ["Ca", 0.9004, 0.5338, 0.745], ["O", 0.1408, 0.4977, 0.8134], ["Ca", 0.8327, 0.2591, 0.5266], ["La", 0.5576, 0.3656, 0.7573], ["La", 0.9207, 0.8632, 0.5087], ["Ca", 0.2855, 0.614, 0.6792], ["La", 0.4349, 0.1964, 0.8414], ["O", 0.3084, 0.0104, 0.6853], ["O", 0.3807, 0.8804, 0.9899], ["Ca", 0.7785, 0.5874, 0.5764], ["O", 0.8824, 0.3696, 0.9772], ["La", 0.3644, 0.5218, 0.8363], ["O", 0.3711, 0.5122, 0.6307], ["Ca", 0.665, 0.0459, 0.4978], ["La", 0.1298, 0.1018, 0.5064], ["La", 0.8704, 0.2168, 0.7655], ["La", 0.2414, 0.5798, 0.487], ["La", 0.1378, 0.9009, 0.675], ["O", 0.8848, 0.3924, 0.4322], ["O", 0.9592, 0.0692, 0.8953], ["O", 0.6111, 0.2308, 0.8051], ["O", 0.8452, 0.5442, 0.8467], ["La", 0.711, 0.6736, 0.8211], ["O", 0.319, 0.4726, 0.9582], ["O", 0.5131, 0.0566, 0.4539], ["O", 0.5056, 0.7155, 0.6798], ["O", 0.5336, 0.1677, 0.7273], ["La", 0.5574, 0.423, 0.921], ["O", 0.5568, 0.5391, 0.7972], ["Ca", 0.6784, 0.8906, 0.5794], ["O", 0.6127, 0.3044, 0.6539], ["O", 0.5662, 0.1656, 0.5375], ["La", 0.1494, 0.7322, 0.7669], ["O", 0.2645, 0.2855, 0.6982], ["O", 0.233, 0.1596, 0.8705], ["O", 0.8172, 0.5432, 0.6846], ["O", 0.7981, 0.7795, 0.454], ["O", 0.0693, 0.2319, 0.9561], ["O", 0.0542, 0.0623, 0.6432], ["O", 0.495, 0.5995, 0.8875], ["O", 0.0102, 0.3847, 0.6494], ["La", 0.9017, 0.5729, 0.4865], ["La", 0.467, 0.6864, 0.7483], ["Ca", 0.8073, 0.3573, 0.6599], ["O", 0.1392, 0.131, 0.4301], ["La", 0.4552, 0.65, 0.5963], ["O", 0.4027, 0.363, 0.8799], ["O", 0.051, 0.6781, 0.5111], ["O", 0.8118, 0.0201, 0.7853], ["O", 0.3303, 0.7045, 0.7997], ["O", 0.2832, 0.2971, 0.4603], ["La", 0.6013, 0.0261, 0.7732], ["Ca", 0.6374, 0.2216, 0.5956], ["Ca", 0.6666, 0.1249, 0.6801], ["O", 0.6634, 0.9318, 0.7096], ["O", 0.6064, 0.1074, 0.9864], ["O", 0.0261, 0.2204, 0.5436], ["O", 0.5454, 0.7669, 0.9555], ["O", 0.6392, 0.6281, 0.4285], ["O", 0.9562, 0.7532, 0.95], ["O", 0.7702, 0.3939, 0.7647], ["Ca", 0.9521, 0.0849, 0.5885], ["O", 0.2605, 0.7616, 0.4597], ["O", 0.0678, 0.9008, 0.7389], ["La", 0.869, 0.8864, 0.7339], ["O", 0.4153, 0.8554, 0.6043], ["La", 0.3977, 0.8754, 0.8335], ["O", 0.3982, 0.0368, 0.7927], ["La", 0.0742, 0.2278, 0.6821], ["La", 0.8907, 0.9572, 0.8467], ["O", 0.0751, 0.382, 0.8865], ["O", 0.3979, 0.8852, 0.419], ["O", 0.325, 0.0681, 0.5174]]}, "structure_after_r2scan": {"lattice_angstrom": [[11.361, 0.0, 0.0], [0.0, 11.361, 0.0], [0.0, 0.0, 34.485]], "sites_fractional": [["Ge", 0.0261, 0.0207, 0.4129], ["Ge", 0.236, 0.2396, 0.415], ["Ge", 0.988, 0.4712, 0.4051], ["Ge", 0.2739, 0.7697, 0.4066], ["Ge", 0.4852, 0.9954, 0.4039], ["Ge", 0.7755, 0.2611, 0.418], ["Ge", 0.5152, 0.5298, 0.4135], ["Ge", 0.7298, 0.7513, 0.4115], ["Ge", 0.128, 0.364, 0.3678], ["Ge", 0.3692, 0.1358, 0.3693], ["Ge", 0.1256, 0.879, 0.3705], ["Ge", 0.3789, 0.6241, 0.3682], ["Ge", 0.6267, 0.373, 0.3777], ["Ge", 0.8799, 0.1283, 0.3731], ["Ge", 0.627, 0.8802, 0.3672], ["Ge", 0.8751, 0.6302, 0.3735], ["Ge", 0.9992, 0.2453, 0.3279], ["Ge", 0.2504, 0.0025, 0.3288], ["Ge", 0.9997, 0.7506, 0.3303], ["Ge", 0.2503, 0.4984, 0.329], ["Ge", 0.5035, 0.2561, 0.3308], ["Ge", 0.7564, 0.0049, 0.3294], ["Ge", 0.5008, 0.7523, 0.3277], ["Ge", 0.7481, 0.5003, 0.3322], ["Ge", 0.125, 0.125, 0.2883], ["Ge", 0.375, 0.375, 0.2883], ["Ge", 0.125, 0.625, 0.2883], ["Ge", 0.375, 0.875, 0.2883], ["Ge", 0.625, 0.125, 0.2883], ["Ge", 0.875, 0.375, 0.2883], ["Ge", 0.625, 0.625, 0.2883], ["Ge", 0.875, 0.875, 0.2883], ["Ge", 0.0, 0.0, 0.2471], ["Ge", 0.25, 0.25, 0.2471], ["Ge", 0.0, 0.5, 0.2471], ["Ge", 0.25, 0.75, 0.2471], ["Ge", 0.5, 0.0, 0.2471], ["Ge", 0.75, 0.25, 0.2471], ["Ge", 0.5, 0.5, 0.2471], ["Ge", 0.75, 0.75, 0.2471], ["Ge", 0.125, 0.375, 0.2059], ["Ge", 0.375, 0.125, 0.2059], ["Ge", 0.125, 0.875, 0.2059], ["Ge", 0.375, 0.625, 0.2059], ["Ge", 0.625, 0.375, 0.2059], ["Ge", 0.875, 0.125, 0.2059], ["Ge", 0.625, 0.875, 0.2059], ["Ge", 0.875, 0.625, 0.2059], ["Ge", 0.0, 0.25, 0.1647], ["Ge", 0.25, 0.0, 0.1647], ["Ge", 0.0, 0.75, 0.1647], ["Ge", 0.25, 0.5, 0.1647], ["Ge", 0.5, 0.25, 0.1647], ["Ge", 0.75, 0.0, 0.1647], ["Ge", 0.5, 0.75, 0.1647], ["Ge", 0.75, 0.5, 0.1647], ["Ge", 0.125, 0.125, 0.1235], ["Ge", 0.375, 0.375, 0.1235], ["Ge", 0.125, 0.625, 0.1235], ["Ge", 0.375, 0.875, 0.1235], ["Ge", 0.625, 0.125, 0.1235], ["Ge", 0.875, 0.375, 0.1235], ["Ge", 0.625, 0.625, 0.1235], ["Ge", 0.875, 0.875, 0.1235], ["Ge", 0.9966, 0.9999, 0.0802], ["Ge", 0.2475, 0.2531, 0.0831], ["Ge", 0.0002, 0.5003, 0.0835], ["Ge", 0.2476, 0.7527, 0.0813], ["Ge", 0.5, 0.9999, 0.0849], ["Ge", 0.7501, 0.2471, 0.0811], ["Ge", 0.5022, 0.4973, 0.0813], ["Ge", 0.7549, 0.7449, 0.0821], ["Ge", 0.1225, 0.378, 0.042], ["Ge", 0.3728, 0.1244, 0.0456], ["Ge", 0.1162, 0.8719, 0.0377], ["Ge", 0.376, 0.6245, 0.0417], ["Ge", 0.6233, 0.3684, 0.0387], ["Ge", 0.8726, 0.1243, 0.0371], ["Ge", 0.6284, 0.8765, 0.0455], ["Ge", 0.8789, 0.6172, 0.0399], ["Ge", 0.9875, 0.2713, 0.9996], ["Ge", 0.2653, 0.9915, 0.0039], ["Ge", 0.0178, 0.7195, 0.9958], ["Ge", 0.2365, 0.5146, 0.0017], ["Ge", 0.5053, 0.2215, 0.0008], ["Ge", 0.722, 0.0085, 0.9994], ["Ge", 0.4869, 0.7745, 0.005], ["Ge", 0.7689, 0.4751, 0.9991], ["La", 0.1264, 0.9883, 0.9031], ["La", 0.4325, 0.8811, 0.6658], ["O", 0.059, 0.9072, 0.5456], ["O", 0.0433, 0.8896, 0.8521], ["O", 0.2932, 0.6205, 0.5424], ["O", 0.2188, 0.6153, 0.877], ["Ca", 0.966, 0.345, 0.5853], ["O", 0.5316, 0.8556, 0.5245], ["O", 0.1398, 0.6871, 0.64], ["O", 0.8963, 0.2292, 0.8344], ["Ca", 0.3087, 0.1092, 0.7364], ["O", 0.7815, 0.6864, 0.7578], ["O", 0.8037, 0.2115, 0.5971], ["O", 0.4497, 0.5271, 0.4595], ["O", 0.8259, 0.1533, 0.6997], ["O", 0.4966, 0.0012, 0.8702], ["O", 0.887, 0.7768, 0.6731], ["La", 0.0266, 0.5589, 0.8617], ["O", 0.7852, 0.6609, 0.5176], ["Ca", 0.9853, 0.5604, 0.6561], ["O", 0.4472, 0.2493, 0.955], ["O", 0.0787, 0.5477, 0.7206], ["O", 0.7464, 0.1894, 0.4612], ["La", 0.103, 0.2702, 0.8257], ["La", 0.743, 0.7423, 0.9334], ["O", 0.3235, 0.3039, 0.7944], ["O", 0.7588, 0.785, 0.8711], ["Ca", 0.7302, 0.3561, 0.8299], ["O", 0.2767, 0.7369, 0.7185], ["La", 0.4657, 0.982, 0.9311], ["O", 0.5577, 0.0077, 0.6176], ["Ca", 0.2003, 0.3915, 0.7453], ["O", 0.3866, 0.472, 0.7239], ["O", 0.7322, 0.9355, 0.9555], ["La", 0.1231, 0.6975, 0.5739], ["La", 0.6997, 0.6891, 0.6711], ["O", 0.0499, 0.2391, 0.7578], ["O", 0.575, 0.5433, 0.5495], ["O", 0.5371, 0.8055, 0.7964], ["O", 0.6968, 0.3274, 0.8937], ["Ca", 0.4419, 0.1897, 0.4917], ["O", 0.1434, 0.6307, 0.9814], ["La", 0.3285, 0.6698, 0.9256], ["O", 0.2624, 0.0533, 0.9576], ["O", 0.8011, 0.9618, 0.5395], ["O", 0.3174, 0.8635, 0.9025], ["La", 0.5861, 0.6601, 0.5012], ["O", 0.9681, 0.5572, 0.5882], ["Ca", 0.4052, 0.3369, 0.6682], ["Ca", 0.3786, 0.8921, 0.4829], ["Ca", 0.4166, 0.9716, 0.5694], ["O", 0.8355, 0.398, 0.5369], ["O", 0.7047, 0.5413, 0.9586], ["Ca", 0.2373, 0.2899, 0.9246], ["O", 0.9927, 0.9659, 0.4589], ["O", 0.6639, 0.7058, 0.607], ["La", 0.8923, 0.2598, 0.906], ["O", 0.0733, 0.5045, 0.4458], ["Ca", 0.8679, 0.5132, 0.7414], ["O", 0.1255, 0.4798, 0.8097], ["Ca", 0.7935, 0.2102, 0.5285], ["La", 0.5346, 0.3395, 0.7563], ["La", 0.9162, 0.8258, 0.5045], ["Ca", 0.2713, 0.5845, 0.6764], ["La", 0.4145, 0.1789, 0.8415], ["O", 0.2764, 0.9835, 0.6874], ["O", 0.3691, 0.8746, 0.9924], ["Ca", 0.7639, 0.5606, 0.5747], ["O", 0.8717, 0.3675, 0.9796], ["La", 0.3482, 0.5036, 0.8349], ["O", 0.3551, 0.479, 0.6288], ["Ca", 0.6638, 0.0011, 0.4905], ["La", 0.1183, 0.0729, 0.5084], ["La", 0.851, 0.1896, 0.7651], ["La", 0.2418, 0.5566, 0.4844], ["La", 0.1084, 0.8656, 0.6736], ["O", 0.8741, 0.3839, 0.4303], ["O", 0.9358, 0.0655, 0.9007], ["O", 0.5912, 0.2092, 0.8051], ["O", 0.834, 0.5305, 0.8368], ["La", 0.6873, 0.6617, 0.8186], ["O", 0.3032, 0.4661, 0.9591], ["O", 0.5034, 0.0376, 0.4527], ["O", 0.4851, 0.6826, 0.6745], ["O", 0.5053, 0.1432, 0.7272], ["La", 0.5422, 0.4169, 0.9203], ["O", 0.5392, 0.5171, 0.7975], ["Ca", 0.6635, 0.879, 0.5786], ["O", 0.5901, 0.2733, 0.654], ["O", 0.5879, 0.1453, 0.5319], ["La", 0.1353, 0.697, 0.7627], ["O", 0.2436, 0.2601, 0.6979], ["O", 0.2132, 0.1474, 0.8726], ["O", 0.7965, 0.5151, 0.6786], ["O", 0.7476, 0.8297, 0.4548], ["O", 0.0572, 0.2307, 0.9573], ["O", 0.0371, 0.0306, 0.6418], ["O", 0.4756, 0.5893, 0.8874], ["O", 0.9864, 0.3481, 0.6497], ["La", 0.9106, 0.5133, 0.4945], ["La", 0.453, 0.6635, 0.7465], ["Ca", 0.7851, 0.3192, 0.661], ["O", 0.1338, 0.1265, 0.4312], ["La", 0.444, 0.621, 0.5968], ["O", 0.3881, 0.3481, 0.8807], ["O", 0.0523, 0.6489, 0.5101], ["O", 0.7867, 0.9944, 0.7857], ["O", 0.3138, 0.683, 0.7972], ["O", 0.291, 0.2919, 0.4587], ["La", 0.576, 0.0027, 0.7731], ["Ca", 0.6093, 0.1937, 0.5953], ["Ca", 0.6374, 0.0927, 0.6796], ["O", 0.6275, 0.9045, 0.7087], ["O", 0.6027, 0.1043, 0.9857], ["O", 0.0073, 0.185, 0.5444], ["O", 0.5308, 0.7612, 0.956], ["O", 0.634, 0.6314, 0.4274], ["O", 0.9481, 0.7501, 0.9524], ["O", 0.7496, 0.3657, 0.7606], ["Ca", 0.9352, 0.0452, 0.5877], ["O", 0.2556, 0.7433, 0.4565], ["O", 0.041, 0.8625, 0.7385], ["La", 0.8414, 0.8671, 0.7318], ["O", 0.367, 0.8201, 0.6052], ["La", 0.3704, 0.8538, 0.834], ["O", 0.3726, 0.0165, 0.7945], ["La", 0.0579, 0.1925, 0.6817], ["La", 0.8613, 0.9584, 0.8507], ["O", 0.0567, 0.3729, 0.8849], ["O", 0.3904, 0.8735, 0.4159], ["O", 0.319, 0.0485, 0.5169]]}, "definitions": "The barrier for holes is the channel's valence edge less the insulator's, and that for electrons is the insulator's conduction edge less the channel's. By our own rule, the glass's valence edge passes over one filled level for every 20 anions, which in oxides usually puts it 0.2 to 0.7 eV under the highest, and with nitrogen can put it further. Its conduction edge passes over up to as many empty levels that are spread over fewer than ten atoms.", "run_times": ["r²SCAN and HSE06 on the channel's crystal in our DFT code (8 atoms): 44 s on 16 vCPUs (Intel Xeon).", "melt, quench and vibrations of the glass with PET-MAD, 6 runs (99 atoms): 762 to 4,415 s each on 4 vCPUs (AMD EPYC, Intel Xeon).", "r²SCAN relaxation of the glass in our DFT code, 6 runs (99 atoms): 246 to 858 s each on 16 vCPUs (AMD EPYC, Intel Xeon).", "levels of the glass in our DFT code, once with HSE06 and twice with dielectric-dependent PBE0, 6 runs (99 atoms): 327 to 1,084 s each on 16 vCPUs (AMD EPYC, Intel Xeon).", "melt and quench of the insulator on the channel with PET-MAD, 10 runs (219 atoms): 725 to 1,985 s each on 16 vCPUs (AMD EPYC, Intel Xeon).", "r²SCAN relaxation of the stack in our DFT code, 10 runs (219 atoms): 311 to 862 s each on 16 vCPUs (AMD EPYC, Intel Xeon)."]}